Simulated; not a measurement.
{"material": "P6₃/mmc Ho(0001) on P6₃/mmc Ti(0001)", "family": "joints between two conductors", "design": {"substrate": "Ti", "film": "Ho", "fit": 1}, "method": "One abrupt interface between two stoichiometric slabs in vacuum, at 0 K, with the film strained to the substrate. Indices are on the axes of each space group's standard setting. Each crystal was relaxed beforehand in r²SCAN+rVV10 in VASP. The learned potential PET-MAD ranked its faces and endings, and with D3 chose the arrangement, and but for magnetic metals and some other magnets set the film's thinning and inner displacements and each slab's far face, which DFT holds as they are. r²SCAN+rVV10 in our DFT code (PAW, 480 eV, dipole correction) relaxed up to 6 Å on each side of the interface, and the same atoms of each slab alone, for up to three pairs of endings. The values are those of the pair with the highest work of separation less the cost of its two cuts, which is the potential's less what the bare slabs gain in DFT.", "check_against_measurements": {"summary": "The works were compared with published values for 30 pairs. The 6 pairs of solid elements, whose values rest on estimated surface energies, were 0.27 J/m² off (root mean square), but the 24 of a metal on a carbide, nitride or boride, mostly measured as liquid drops and then raised by 28% (the median by which the solid metals' calculated surface energies exceed their liquids' measured surface tensions), were 1.3 J/m² too high on average, and their differences hardly beat predicting none (1.15 against 1.26 J/m²). The work functions of 41 faces, nearly all of elements, were 0.31 eV off, and 0.11 eV too low on average. Works between other compounds, and the distance, are unchecked. About a fifth of the library was added after this comparison: most of its magnets, ordered alloys and semimetals, every crystal of over 24 atoms, and those with Pr, Nd or a noble gas.", "properties": {"work of separation": {"bar": "missed, with an error in a change of 1.18 J/m², against a bar of 0.45 and 1.44 for predicting no change", "least_change_taken_as_resolved": "1.45 J/m²"}, "contact potential": {"bar": "missed, with an error in a change of 0.41 eV, against a bar of 0.30 and 0.82 for predicting no change", "least_change_taken_as_resolved": "0.45 eV"}}}, "known_limit": "Where our DFT code holds a lanthanide's 4f shell in the core, it uses pslibrary's PAW files with an added f projector. That projector was set by agreement with VASP, so a repeat in VASP isn't wholly independent.", "warnings": ["The 4f electrons of Ho are held in the core, as for a trivalent atom, by pslibrary's PAW files with an added f projector that was set by agreement with VASP.", "Nothing tests how far the two crystals would react in time, or whether this interface could be grown. Other faces, endings or oxygen contents can give very different values."], "substrate": {"formula": "Ti", "space_group": "P6_3/mmc", "lattice_lengths_A": [2.93, 2.93, 4.638], "face": "(0001)", "cells_in_the_ending": 1, "outer_planes_before_relaxing": "Ti, Ti at 2.3 Å", "bare_work_function_eV": 4.68}, "film": {"formula": "Ho", "space_group": "P6_3/mmc", "lattice_lengths_A": [3.595, 3.595, 5.544], "face": "(0001)", "cells_in_the_ending": 1, "outer_planes_before_relaxing": "Ho, Ho at 2.8 Å", "note": "The lattice lengths are the unstrained crystal's, and the bare levels the strained film's.", "bare_work_function_eV": 3.43}, "fit": "9 cells of Ho(0001) on 13 of Ti(0001), with [1-210] along [7-5-20], in 96.7 Å² and 110 atoms; the film is strained by −2.0% and −2.0% in the plane and +1.8% along its normal", "values": {"work_of_separation_J_per_m2": 3.26, "shortest_distance_across_A": 2.9, "contact_potential_eV": -1.26}, "standard_errors": {}, "definitions": {"work_of_separation_J_per_m2": "The energy to part the interface into two relaxed slabs, with the film still strained.", "shortest_distance_across_A": "The shortest distance between an atom of the substrate and one of the film.", "contact_potential_eV": "The film's work function less the substrate's, on the bare faces that join."}, "search": ["the learned potential PET-MAD, with D3's dispersion, relaxed 32 placings, and has a work of separation of 3.18 J/m² for this one", "Ti ends, before relaxing and in one cell of its face, in Ti, Ti at 2.3 Å", "Ho ends, before relaxing and in one cell of its face, in Ho, Ho at 2.8 Å", "the potential has no spin, and was given Y in place of Ho"], "other_endings": [], "bonding": "shortest distance across 2.90 Å (Ho–Ti, the film's atom first); contacts within 1.17 times their covalent radii and 0.7 Å of both atoms' shortest: Ho–Ti 23.8 per nm² at 2.90–3.58 Å", "structure": {"cell_A": [[-2.93, 10.15, 0.0], [-7.325, -7.612, 0.0], [0.0, 0.0, 38.4]], "symbols": "Ti Ti Ti Ti Ti Ti Ti Ti Ti Ti Ti Ti Ti Ti Ti Ti Ti Ti Ti Ti Ti Ti Ti Ti Ti Ti Ti Ti Ti Ti Ti Ti Ti Ti Ti Ti Ti Ti Ti Ti Ti Ti Ti Ti Ti Ti Ti Ti Ti Ti Ti Ti Ti Ti Ti Ti Ti Ti Ti Ti Ti Ti Ti Ti Ti Ho Ho Ho Ho Ho Ho Ho Ho Ho Ho Ho Ho Ho Ho Ho Ho Ho Ho Ho Ho Ho Ho Ho Ho Ho Ho Ho Ho Ho Ho Ho Ho Ho Ho Ho Ho Ho Ho Ho Ho Ho Ho Ho Ho Ho", "substrate_atoms": 65, "positions_from_the_learned_potential_A": [[-4.4, -4.23, 7.49], [-5.86, -3.38, 9.67], [-4.39, -4.23, 12.02], [-5.86, -3.43, 14.37], [-4.3, -4.32, 16.52], [-5.87, -1.69, 7.49], [-7.32, -0.85, 9.67], [-5.86, -1.69, 12.02], [-7.32, -0.84, 14.35], [-5.9, -1.77, 16.58], [-7.33, 0.85, 7.49], [-8.79, 1.69, 9.67], [-7.32, 0.85, 12.02], [-8.77, 1.69, 14.36], [-7.33, 0.83, 16.76], [-2.94, -1.69, 7.49], [-4.39, -0.85, 9.67], [-2.93, -1.69, 12.02], [-4.42, -0.86, 14.32], [-3.04, -1.71, 16.51], [-4.4, 0.85, 7.49], [-5.86, 1.69, 9.67], [-4.39, 0.85, 12.02], [-5.87, 1.68, 14.36], [-4.48, 0.79, 16.62], [-5.87, 3.38, 7.49], [-7.32, 4.23, 9.67], [-5.86, 3.38, 12.02], [-7.3, 4.2, 14.33], [-5.78, 3.37, 16.6], [-1.47, 0.85, 7.49], [-2.93, 1.69, 9.67], [-1.46, 0.85, 12.02], [-2.93, 1.71, 14.41], [-1.55, 0.81, 16.74], [-2.94, 3.38, 7.49], [-4.39, 4.23, 9.67], [-2.93, 3.38, 12.02], [-4.35, 4.23, 14.37], [-2.91, 3.45, 16.75], [-4.4, 5.92, 7.49], [-5.86, 6.77, 9.67], [-4.39, 5.92, 12.02], [-5.85, 6.76, 14.31], [-4.34, 6.02, 16.53], [-8.8, 3.38, 7.49], [-7.32, -5.92, 9.67], [-8.79, 3.38, 12.02], [-7.34, -5.95, 14.41], [-8.7, 3.33, 16.63], [-7.33, -4.23, 7.49], [-1.46, 4.23, 9.67], [-7.32, -4.23, 12.02], [-1.44, 4.22, 14.42], [-7.26, -4.3, 16.75], [-8.8, -1.69, 7.49], [-2.93, 6.77, 9.67], [-8.79, -1.69, 12.02], [-2.91, 6.79, 14.34], [-8.77, -1.61, 16.64], [-2.94, 8.46, 7.49], [-1.46, -0.85, 9.67], [-2.93, 8.46, 12.02], [-1.49, -0.83, 14.36], [-2.96, 8.54, 16.59], [-4.41, 5.3, 30.91], [-6.38, 4.75, 28.1], [-4.42, 5.31, 25.18], [-6.39, 4.75, 22.25], [-4.44, 5.26, 19.32], [-4.9, -4.0, 30.91], [-6.87, -4.56, 28.1], [-4.91, -4.0, 25.18], [-6.87, -4.55, 22.26], [-4.94, -3.96, 19.32], [-8.32, -3.16, 30.91], [-2.96, 3.9, 28.1], [-8.33, -3.15, 25.18], [-2.98, 3.89, 22.26], [-8.4, -3.13, 19.34], [-2.46, -1.46, 30.91], [-4.42, -2.02, 28.1], [-2.47, -1.46, 25.18], [-4.42, -2.02, 22.25], [-2.42, -1.45, 19.33], [-5.88, -0.62, 30.91], [-7.84, -1.17, 28.1], [-5.89, -0.61, 25.18], [-7.84, -1.17, 22.28], [-5.91, -0.62, 19.33], [-9.3, 0.23, 30.91], [-3.94, 7.28, 28.1], [-9.31, 0.23, 25.18], [-3.94, 7.27, 22.25], [-9.31, 0.25, 19.33], [-3.44, 1.92, 30.91], [-5.4, 1.36, 28.1], [-3.45, 1.93, 25.18], [-5.4, 1.36, 22.28], [-3.42, 1.85, 19.33], [-6.86, 2.77, 30.91], [-8.82, 2.21, 28.1], [-6.87, 2.77, 25.18], [-8.82, 2.21, 22.28], [-6.85, 2.76, 19.34], [-7.34, -6.54, 30.91], [-1.98, 0.52, 28.1], [-7.35, -6.53, 25.18], [-1.97, 0.51, 22.26], [-7.3, -6.48, 19.33]], "relaxed_positions_A": [[-4.4, -4.23, 7.49], [-5.86, -3.38, 9.67], [-4.39, -4.23, 12.02], [-5.88, -3.43, 14.38], [-4.35, -4.29, 16.53], [-5.87, -1.69, 7.49], [-7.32, -0.85, 9.67], [-5.86, -1.69, 12.02], [-7.32, -0.83, 14.36], [-5.88, -1.75, 16.53], [-7.33, 0.85, 7.49], [-8.79, 1.69, 9.67], [-7.32, 0.85, 12.02], [-8.77, 1.68, 14.35], [-7.33, 0.84, 16.67], [-2.94, -1.69, 7.49], [-4.39, -0.85, 9.67], [-2.93, -1.69, 12.02], [-4.41, -0.85, 14.33], [-3.01, -1.7, 16.53], [-4.4, 0.85, 7.49], [-5.86, 1.69, 9.67], [-4.39, 0.85, 12.02], [-5.88, 1.68, 14.36], [-4.47, 0.82, 16.56], [-5.87, 3.38, 7.49], [-7.32, 4.23, 9.67], [-5.86, 3.38, 12.02], [-7.32, 4.22, 14.33], [-5.81, 3.39, 16.54], [-1.47, 0.85, 7.49], [-2.93, 1.69, 9.67], [-1.46, 0.85, 12.02], [-2.94, 1.72, 14.39], [-1.53, 0.83, 16.66], [-2.94, 3.38, 7.49], [-4.39, 4.23, 9.67], [-2.93, 3.38, 12.02], [-4.35, 4.23, 14.38], [-2.92, 3.44, 16.68], [-4.4, 5.92, 7.49], [-5.86, 6.77, 9.67], [-4.39, 5.92, 12.02], [-5.86, 6.77, 14.35], [-4.36, 5.99, 16.53], [-8.8, 3.38, 7.49], [-7.32, -5.92, 9.67], [-8.79, 3.38, 12.02], [-7.35, -5.94, 14.39], [-8.74, 3.34, 16.57], [-7.33, -4.23, 7.49], [-1.46, 4.23, 9.67], [-7.32, -4.23, 12.02], [-1.44, 4.22, 14.4], [-7.29, -4.28, 16.67], [-8.8, -1.69, 7.49], [-2.93, 6.77, 9.67], [-8.79, -1.69, 12.02], [-2.92, 6.77, 14.33], [-8.78, -1.63, 16.57], [-2.94, 8.46, 7.49], [-1.46, -0.85, 9.67], [-2.93, 8.46, 12.02], [-1.5, -0.81, 14.38], [-2.96, 8.5, 16.53], [-4.41, 5.3, 30.64], [-6.38, 4.74, 27.84], [-4.42, 5.3, 24.92], [-6.4, 4.75, 22.14], [-4.45, 5.26, 19.35], [-4.9, -4.01, 30.64], [-6.86, -4.56, 27.84], [-4.91, -4.0, 24.92], [-6.88, -4.51, 22.13], [-4.94, -3.95, 19.36], [-8.32, -3.16, 30.64], [-2.96, 3.89, 27.84], [-8.33, -3.16, 24.92], [-2.98, 3.87, 22.13], [-8.4, -3.13, 19.29], [-2.46, -1.47, 30.64], [-4.42, -2.03, 27.84], [-2.47, -1.46, 24.92], [-4.41, -1.99, 22.14], [-2.43, -1.45, 19.36], [-5.88, -0.62, 30.64], [-7.84, -1.18, 27.84], [-5.89, -0.62, 24.92], [-7.86, -1.17, 22.12], [-5.9, -0.63, 19.28], [-9.3, 0.22, 30.64], [-3.93, 7.28, 27.84], [-9.31, 0.23, 24.92], [-3.93, 7.27, 22.14], [-9.33, 0.25, 19.27], [-3.44, 1.91, 30.64], [-5.4, 1.36, 27.84], [-3.45, 1.92, 24.92], [-5.39, 1.35, 22.12], [-3.42, 1.86, 19.28], [-6.86, 2.76, 30.64], [-8.82, 2.2, 27.84], [-6.86, 2.76, 24.92], [-8.81, 2.23, 22.12], [-6.84, 2.77, 19.28], [-7.34, -6.55, 30.64], [-1.98, 0.51, 27.84], [-7.35, -6.54, 24.92], [-1.94, 0.52, 22.13], [-7.3, -6.47, 19.27]], "largest_force_eV_per_A": 0.03}, "run_times": ["structure search with the learned potential PET-MAD and D3 (110 atoms): 86 s on 16 vCPUs (Intel Xeon).", "r²SCAN+rVV10 relaxation of a slab in our DFT code, 3 runs (45 to 110 atoms): 64 to 598 s each on 16 vCPUs (AMD EPYC, Intel Xeon).", "r²SCAN+rVV10 single point of a slab in our DFT code, 3 runs (45 to 110 atoms): 122 to 768 s each on 16 vCPUs (Intel Xeon)."]}